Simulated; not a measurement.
{"formula": "YPt2Al3", "space_group": "P6/mmm", "property": "optical response and colour of a metal", "method": {"name": "r²SCAN", "program": "dft", "known_error": "In our tests on 21 metals, its reflectance near 633 nm missed the measured one by 4 percentage points in the median, but by 19 to 28 in copper, TiN and AuAl₂, and in an earlier test by 38 in VN."}, "notes": ["The spectrum is that of independent particles, without local fields or spin–orbit coupling. The free electrons' damping isn't calculated, but taken as 0.1 eV. The transitions between bands are smeared by 0.1 eV, and their lifetimes, which would smooth peaks and dips, are left out.", "A reflectance is a flat surface's at normal incidence, and the colour is that of its mirror reflection in daylight. They and ε are means over polarisations. The film is free-standing and has that mean ε, and the sunlight is AM1.5G. The sphere is far smaller than the wavelength, and a value for a range is a mean over photon energy.", "The lowest plasmon is taken as the first energy at which ε₁ rises through zero with an ε₂ under 2, or under 5 if that zero is sharp. The strongest peak of energy loss can lie far higher. Over 8 eV ε₁ often grazes zero, so the plasmon can be many eV wide, and another zero could have counted. Its energy hasn't been tested against measurement."], "values": {"unscreened_plasma_energy_of_free_electrons_eV": 4.39, "least_unscreened_plasma_energy_over_polarisations_eV": 3.75, "polarisation_of_plasmon_and_onset": "along c", "lowest_plasmon_eV": 16.0, "interband_onset_eV": null, "reflectance_percent": {"450 nm": 49, "550 nm": 53, "633 nm": 59, "650 nm": 61}, "permittivity_at_633_nm": {"ε1": -6.8, "ε2": 12}, "interband_ε2": {"0.5 eV": 98, "0.75 eV": 57, "1 eV": 32, "1.25 eV": 26, "1.5 eV": 20, "2 eV": 12, "3 eV": 7.6, "5 eV": 8.0}, "plasmonic_quality_−ε1/ε2_at_633_nm": 0.56, "colour_CIELAB": {"L*": 78, "a*": 1, "b*": 6, "C*": 6}, "sunlight_absorbed_by_an_opaque_piece_percent": 35, "daylight_through_a_10_nm_film_percent": 34, "width_of_hyperbolic_range_eV": 0.0, "absorption_of_a_small_sphere_in_water_um2_per_um3": {"400 to 700 nm": 25, "700 to 1350 nm": 4.6}, "mean_interband_ε2_from_800_to_2500_nm": 42}, "structure": {"cell": {"a": 9.329, "c": 4.201}, "sites": [["Y", "1a", 0, 0, 0], ["Y", "2d", "1/3", "2/3", 0.5], ["Pt", "6l", 0.1853, 0.3706, 0], ["Al", "3f", 0.5, 0, 0], ["Al", "6k", 0.3016, 0, 0.5]], "relaxed_in": "r²SCAN", "starting_structure": "a guess, made by putting other elements into another crystal's structure, and relaxing or resizing it with learned potentials"}, "ground_state": {"method": "r²SCAN", "program": "dft", "energy_above_hull_meV_per_atom": 22, "magnetic_order": "none"}, "notes_on_the_results": {"notes": ["The free electrons' plasma energy is 4.39 eV (3.8 across c and 5.4 along c). The plasmon is given for light polarised along c, where the crystal conducts best. That polarisation's ε₁ first rises through zero at 2.94 eV, but with an ε₂ of 8.3 that is too damped to count as a plasmon. The lowest zero that is sharp, or has little loss, is the plasmon at 16.00 eV.", "Up to 8 eV, the mean ε₂ of the transitions between bands has a local peak of 9.7 at 4.2 eV. For light polarised along c, the ε₂ of the transitions between bands is already over 1 at 0.3 eV, the lowest energy that is looked at, so no onset is given. A clear window, in which it stays under 1 just above the plasmon, is looked for only where the plasmon lies under 5 eV.", "At 633 nm, depending on the polarisation, it reflects 61% across c and 56% along c, a contrast of 5 points.", "Between 0.5 and 5 eV, a small sphere of it in water absorbs with its most prominent peak at 2.85 eV, where its cross-section for each volume is 39 μm² per μm³ and ε is −2.1 + 6.9i for the polarisation that absorbs most. By 5 eV that cross-section has risen further, to 60. The sphere's plasmon needs ε₁ near −3.5 and a small ε₂.", "From 4.19 eV to 4.58 eV, ε₁ is negative for one polarisation and positive for another, and that is the widest of several such stretches. But to count as hyperbolic it has to be larger in size than ε₂ in both, and no such range is 0.05 eV wide. Within that stretch it comes nearest at 4.39 eV, where ε is 0.86 + 9.0i across c and −1.2 + 12i along c."]}, "run_times": {"this_property": ["r²SCAN single point with independent-particle optics (18 atoms, 250 k-points, 224 bands, k·p interpolation between the k-points): 3.9 min on 4 vCPUs (Intel Xeon)."]}}